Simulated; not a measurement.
{"formula": "CaPd2Ag4", "space_group": "I4/mmm", "property": "orbital make-up of the electronic states", "method": {"name": "r²SCAN, with Löwdin's projections of the states", "program": "our DFT code", "known_error": "In our tests on 61 crystals, our DFT code and VASP agreed within 0.05 eV on a centre and 1 point on a share nine times in ten, but another choice of orbitals often changes a share by 10 to 60% of itself, and typically moves a centre by 0.1 eV, or by 0.3 for an early metal's d and 0.7 for a metal's p."}, "notes": ["Our DFT code projects the states on free atoms' orbitals, made orthogonal by Löwdin's method, and our own script averages over energy, so counts and shares are approximate.", "A shell's centre is the mean energy of the middle 80% of its filled states, over all its element's atoms, and its marks are the means around their 10% and 90% points. Its count includes its share of the bonds, so a formally empty shell has one too.", "Energies are from the Fermi level, and states are counted down to −12 eV. A shell may have gaps between its marks, so its centre is a mean and needn't be a level. Weight in a distant band can pull a mark far out, and the centre too.", "Densities of states are of both spins, and are converged to about 5%, except beside narrow peaks and in dips. Those at the Fermi level are averaged over about 0.1 eV, so beside a steep edge they take in its tail.", "The empty d shell of Ca is projected on for the shares, and not for the counts.", "The d shell of Ca is wide enough to take in part of the neighbours' states, so its weight at the Fermi level can be too high."], "caution": "Some of these results are doubtful; see the notes after them.", "values": {"filled_shells": {"Pd 4d": {"electrons_per_atom": 9.5, "centre_eV": -2.29, "lower_mark_eV": -4.6, "upper_mark_eV": -1.0}, "Ag 4d": {"electrons_per_atom": 9.9, "centre_eV": -4.86, "lower_mark_eV": -5.8, "upper_mark_eV": -3.3}}, "states_at_the_fermi_level_per_eV_per_atom": 0.31, "mean_states_per_eV_per_atom_in_ranges_from_the_fermi_level": {"−1.5 to 0 eV": 0.59, "−0.3 to 0 eV": 0.32, "0 to 0.3 eV": 0.28, "0 to 1.5 eV": 0.39}, "shares_at_the_fermi_level_percent": {"Pd 4d": 26, "Ca 3d": 15, "Ag 4d": 8, "the rest": 52}, "states_at_the_fermi_level_per_eV_per_atom_of_its_element": {"Ca 3d": 0.32, "Pd 4d": 0.28, "Ag 4d": 0.04}}, "structure": {"cell": {"a": 6.912, "c": 5.42}, "sites": [["Ca", "2a", 0, 0, 0], ["Pd", "4d", 0, 0.5, 0.25], ["Ag", "8h", 0.301, 0.301, 0]], "relaxed_in": "r²SCAN", "starting_structure": "a calculated one from the Alexandria database"}, "ground_state": {"method": "r²SCAN", "program": "our DFT code", "energy_above_hull_meV_per_atom": 71, "magnetic_order": "none"}, "notes_on_the_results": {"notes": ["Within 1.5 eV of the Fermi level the density of states, per eV and atom and averaged over about 0.1 eV, is highest (0.98) at −1.00 eV. Within 1.5 eV of the Fermi level it is lowest (0.26) at +0.30 eV.", "The rest of the states lies in shells that aren't named, such as most elements' outer s, or in no orbital, as between the atoms. At the Fermi level it is so large that the named shells are a poor description. Most metals' empty p shells aren't projected on, so their neighbours' counts and shares take in part of that weight."]}, "run_times": {"this_property": ["Our DFT code, r²SCAN single point with density of states, 2 runs (7 atoms, 8×8×8 k-mesh, 16×16×16 k-mesh for the density of states): 13 to 14 s each on 16 vCPUs (AMD EPYC).", "Of these, the runs added for the analysis of the shells (methods run: r²SCAN) used 3.7 vCPU-minutes.", "Of these, the runs added for the analysis of the Fermi level (methods run: r²SCAN) used 3.5 vCPU-minutes.", "A calculation may also rest on runs that weren't added for it."]}}